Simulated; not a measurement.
{"formula": "ScHf2Zr3", "space_group": "P-62m", "property": "plasma frequency and Fermi velocity", "method": {"name": "r²SCAN", "program": "The DFT code and BoltzTraP2 26.3.1", "known_error": "In our tests on 28 metals, its plasma frequencies missed the measured ones by 13% in the median and were mostly too high, most of all in the magnets Fe and FeSn, at 1.7 and 2.6 times the measured."}, "notes": ["BoltzTraP2 interpolated the bands from 133 irreducible k-points. The sums over the Fermi surface are at 300 K, without spin–orbit coupling. The plasma frequency is Drude's, unscreened. All electrons are taken to have one mean free path λ, which isn't calculated. Correlations that make electrons heavier are left out."], "structure": {"cell": {"a": 5.615, "c": 5.089}, "sites": [["Sc", "1a", 0, 0, 0], ["Hf", "2c", "1/3", "2/3", 0], ["Zr", "3g", 0.3397, 0, 0.5]], "relaxed_in": "r²SCAN", "starting_structure": "a calculated one from the Open Quantum Materials Database"}, "values": {"plasma_frequency_eV": 3.14, "rms_fermi_velocity_1e5_m_per_s": 3.53, "resistivity_times_mean_free_path_1e-16_ohm_m2": 20.7, "lowest_plasma_frequency_eV": 2.55, "highest_plasma_frequency_eV": 3.39, "resistivity_times_mean_free_path_along_best_axis_1e-16_ohm_m2": 18.8, "resistivity_times_mean_free_path_along_worst_axis_1e-16_ohm_m2": 26.0}, "ground_state": {"method": "r²SCAN", "program": "dft", "energy_above_hull_meV_per_atom": 22, "magnetic_order": "none"}, "notes_on_the_results": {"notes": ["The plasma frequency is 3.39 eV in the ab plane and 2.55 along c, with a root mean square of 3.14. On their own k-mesh, these sums have 0.70 states per eV and atom at the Fermi level.", "The resistivity times λ is 18.8 × 10⁻¹⁶ Ω m² in the ab plane and 26.0 along c, with a harmonic mean of 20.7."]}, "run_times": {"this_property": ["r²SCAN single point with band energies, 2 runs (6 atoms, 392 k-points): 21 s (bands at 60 k-points) and 29 s (bands at 133 k-points) on 4 vCPUs (AMD EPYC).", "r²SCAN single point with band energies (6 atoms, 392 k-points, bands at 320 k-points): 22 s on 16 vCPUs (AMD EPYC).", "BoltzTraP2, band interpolation and Boltzmann transport, 2 runs (6 atoms): 4 s (7 bands, 60 irreducible k-points) and 4 s (8 bands, 133 irreducible k-points) on 4 vCPUs (AMD EPYC).", "Together these used 9.7 vCPU-minutes."]}}